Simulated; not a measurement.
{"formula": "Ba3Ag4Bi4", "space_group": "Immm", "property": "surface energy and work function", "of": {"face": "(0 1 1)", "termination": "Ba, with Ag at 0.09 Å and Bi at 0.45 Å beneath it as cut"}, "method": {"name": "r²SCAN+rVV10 on a slab", "program": "dft", "known_error": "In our r²SCAN tests, work functions were 0.2 eV too low on average and up to 0.7 (37 faces of 16 crystals), and five elements' mean surface energies within 21% of measurement; compounds' are untested."}, "notes": ["The surface stress is rough: in our test on one face of a metal, it went from 0.8 to 1.9 N/m with the mesh and the thickness.", "The slab is bare and stoichiometric. A learned potential (PET-OMat) chose its cut and starting positions, from which r²SCAN+rVV10 relaxed it. A reconstruction may have been missed, and no other thickness was tried.", "The values leave out spin–orbit coupling."], "structure": {"cell": {"a": 5.152, "b": 7.645, "c": 16.569}, "sites": [["Ba", "2a", 0, 0, 0], ["Ba", "4j", 0.5, 0, 0.3668], ["Ag", "8l", 0, 0.315, 0.3317], ["Bi", "4h", 0, 0.1976, 0.5], ["Bi", "4i", 0, 0, 0.218]], "relaxed_in": "r²SCAN+rVV10", "starting_structure": "a calculated one, made by putting other elements into a structure from the Materials Project or the Crystallography Open Database and relaxing it with the learned potential PET-OMat", "slab": {"atoms": 22, "thickness_A": 13.9, "surface_cell": {"a": 5.15, "b": 9.48, "gamma": 74.2}}}, "values": {"surface_energy_J_per_m2": 0.61, "work_function_eV": 3.55, "tensile_surface_stress_averaged_over_directions_N_per_m": 0.8, "outer_atoms_move_out_from_slab_middle_A": {"Ba": 0.04}}, "ground_state": {"method": "r²SCAN+rVV10", "program": "dft", "energy_above_hull_meV_per_atom": 17, "magnetic_order": "none"}, "notes_on_the_results": {"notes": ["The cut breaks 12.8 Ba–Bi (3.71 to 4.07 Å), 8.5 Ba–Ag (3.57 Å), 6.4 Ba–Ba (4.41 Å), 4.3 Ag–Bi (3.06 Å) and 2.1 Bi–Bi (3.02 Å) bonds per nm², for the two new faces together."]}, "run_times": {"this_property": ["The learned potential PET-OMat, first guess at the structure, which DFT may not use (11 atoms): 7 s on 4 vCPUs (Intel Xeon).", "The learned potential PET-OMat, screening and relaxations of candidate slabs, 3 runs (at most 112 atoms): from 37 s (1 face) to 4.8 min (13 faces) on 16 vCPUs, summing to 6.1 min.", "r²SCAN+rVV10 relaxation in a fixed cell (22 atoms, 28 k-points, cell with vacuum, 5 steps): 2.1 min on 4 vCPUs (Intel Xeon 6975P-C).", "r²SCAN+rVV10 relaxation in a fixed cell, 4 runs (cell with vacuum): from 42 s (55 atoms, 15 k-points, 6 steps) to 2.4 min (44 atoms, 20 k-points, 6 steps) on 16 vCPUs, summing to 5.2 min.", "r²SCAN+rVV10 single point, 2 runs: 2.1 min (11 atoms, 660 k-points) and 3.6 min (22 atoms, 66 k-points, cell with vacuum) on 4 vCPUs (Intel Xeon 6975P-C).", "r²SCAN+rVV10 single point, 8 runs: from 25 s (11 atoms, 704 k-points) to 2.3 min (11 atoms, 832 k-points) on 16 vCPUs (Intel Xeon), summing to 10 min.", "Together these used 6.3 vCPU-hours.", "These runs were for 5 cuts of its faces together."]}}